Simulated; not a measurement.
{"formula": "C16H20O2", "space_group": "P-1", "property": "spin–orbit splittings at the band edges", "method": {"name": "r²SCAN with spin–orbit coupling", "program": "dft", "known_error": "In our tests on 11 semiconductors with no atom heavier than tellurium, r²SCAN's split-off energies were typically 5% under the measured ones (in Carrier and Wei, arXiv:cond-mat/0403409), while its gaps are usually too narrow, and its spin splittings have had only one test against measurement (Sakano et al., arXiv:1205.3005)."}, "notes": ["The bands, and so the gap, were made self-consistent with spin–orbit coupling, with no atom moved.", "The crystal has an inversion, which with time reversal keeps every level twofold, so no band's spins are split.", "Coordinates of k are in the reciprocal axes of the conventional cell.", "The remaining notes are on the crystal's structure and ground state.", "In a crystal of molecules, the gap in r²SCAN+rVV10 was typically 35 to 45% narrower than by G₀W₀ in our tests."], "structure": {"cell": {"a": 6.341, "b": 7.364, "c": 7.364, "alpha": 71.6, "beta": 88.06, "gamma": 72.61}, "sites": [["C", "2i", 0.0184, 0.4302, 0.2793], ["C", "2i", 0.0263, 0.9488, 0.2652], ["C", "2i", 0.0664, 0.9777, 0.9253], ["C", "2i", 0.2452, 0.8371, 0.3056], ["C", "2i", 0.2649, 0.3176, 0.3187], ["C", "2i", 0.2925, 0.8582, 0.9738], ["C", "2i", 0.364, 0.2945, 0.1351], ["C", "2i", 0.3808, 0.7911, 0.1608], ["H", "2i", 0.0079, 0.416, 0.8159], ["H", "2i", 0.0613, 0.5629, 0.5887], ["H", "2i", 0.0646, 0.6446, 0.7886], ["H", "2i", 0.0772, 0.0175, 0.6228], ["H", "2i", 0.2795, 0.2148, 0.0744], ["H", "2i", 0.2935, 0.1687, 0.425], ["H", "2i", 0.3167, 0.7832, 0.4517], ["H", "2i", 0.3483, 0.4001, 0.3762], ["H", "2i", 0.3475, 0.4419, 0.0289], ["H", "2i", 0.4471, 0.2966, 0.802], ["O", "2i", 0.4065, 0.8185, 0.8249]], "relaxed_in": "r²SCAN+rVV10", "starting_structure": "a measured one from the Crystallography Open Database"}, "values": {"r²SCAN_gap_without_the_coupling_eV": 3.09, "r²SCAN_gap_with_the_coupling_eV": 3.09, "valence_top_at": "zone-boundary point k = (0, 0, 0.5)", "conduction_bottom_at": "near k = (0.04, 0.42, 0.17)", "valence_spin_splitting_meV": 0, "valence_spin_splitting_coefficient_α_eV_Å": 0, "conduction_spin_splitting_meV": 0, "conduction_spin_splitting_coefficient_α_eV_Å": 0}, "ground_state": {"method": "r²SCAN+rVV10", "program": "dft", "energy_above_hull_meV_per_atom": 133, "magnetic_order": "none"}, "notes_on_the_results": {"notes": ["Without the coupling, neither edge is a threefold level that lies clear of the other bands, so no split-off energy is given.", "The remaining notes are on the crystal's structure and ground state.", "Its volume ends 6% smaller than in the measured structure from which it began. The calculation leaves out thermal and zero-point expansion."]}, "run_times": {"this_property": ["r²SCAN single point, 2 runs (38 atoms): 6 s (36 k-points) and 9 s (140 k-points) on 16 vCPUs (AMD EPYC).", "r²SCAN single point with band energies, 2 runs (38 atoms, 36 k-points): 7 s (bands at 39 k-points) and 9 s (bands at 150 k-points) on 16 vCPUs (AMD EPYC).", "r²SCAN+SOC single point with band energies (38 atoms, 36 k-points, with a search for the band edges over many further k-points): 21 s on 16 vCPUs (AMD EPYC).", "Together these used 14 vCPU-minutes."]}}